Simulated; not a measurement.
{"formula": "Y2HfZn6", "space_group": "P6/mmm", "property": "orbital make-up of the electronic states", "method": {"name": "r²SCAN, with Löwdin's projections of the states", "program": "our DFT code", "known_error": "In our tests on 61 crystals, our DFT code and VASP agreed within 0.05 eV on a centre and 1 point on a share nine times in ten, but another choice of orbitals often changes a share by 10 to 60% of itself, and typically moves a centre by 0.1 eV, or by 0.3 for an early metal's d and 0.7 for a metal's p."}, "notes": ["Our DFT code projects the states on free atoms' orbitals, made orthogonal by Löwdin's method, and our own script averages over energy, so counts and shares are approximate.", "A shell's centre is the mean energy of the middle 80% of its filled states, over all its element's atoms, and its marks are the means around their 10% and 90% points. Its count includes its share of the bonds, so a formally empty shell has one too.", "In our tests against measurement (in arXiv:1505.05245 and arXiv:2007.11150), r²SCAN put the d states of Zn and Cd 1.6 to 3.2 eV too high.", "Energies are from the Fermi level, and states are counted down to −17 eV. A shell may have gaps between its marks, so its centre is a mean and needn't be a level. Weight in a distant band can pull a mark far out, and the centre too.", "Densities of states are of both spins, and are converged to about 5%, except beside narrow peaks and in dips. Those at the Fermi level are averaged over about 0.1 eV, so beside a steep edge they take in its tail.", "The rest of the states lies in shells that aren't named, such as most elements' outer s, or in no orbital, as between the atoms. Most metals' empty p shells aren't projected on, so their neighbours' counts and shares take in part of that weight.", "The d shell of Y is wide enough to take in part of the neighbours' states, so its weight in the filled states and at the Fermi level can be too high.", "These states are calculated without spin–orbit coupling, which would split Hf 5d."], "caution": "The crystal's structure or ground state is in some doubt; see the notes after the results.", "values": {"filled_shells": {"Y 4d": {"electrons_per_atom": 2.7, "centre_eV": -2.01, "lower_mark_eV": -5.8, "upper_mark_eV": -0.3}, "Hf 5d": {"electrons_per_atom": 3.6, "centre_eV": -1.78, "lower_mark_eV": -5.6, "upper_mark_eV": -0.2}, "Zn 3d": {"electrons_per_atom": 9.9, "centre_eV": -7.28, "lower_mark_eV": -7.7, "upper_mark_eV": -6.8}}, "states_at_the_fermi_level_per_eV_per_atom": 0.51, "mean_states_per_eV_per_atom_in_ranges_from_the_fermi_level": {"−1.5 to 0 eV": 0.61, "−0.3 to 0 eV": 0.54, "0 to 0.3 eV": 0.56, "0 to 1.5 eV": 0.44}, "shares_at_the_fermi_level_percent": {"Y 4d": 39, "Hf 5d": 30, "Zn 3d": 2, "the rest": 29}, "states_at_the_fermi_level_per_eV_per_atom_of_its_element": {"Y 4d": 0.9, "Hf 5d": 1.38, "Zn 3d": 0.015}}, "structure": {"cell": {"a": 7.573, "c": 3.372}, "sites": [["Y", "2c", "1/3", "2/3", 0], ["Hf", "1a", 0, 0, 0], ["Zn", "6k", 0.3267, 0, 0.5]], "relaxed_in": "r²SCAN", "starting_structure": "a calculated one from the Alexandria database"}, "ground_state": {"method": "r²SCAN", "program": "our DFT code", "energy_above_hull_meV_per_atom": 42, "magnetic_order": "ferromagnetic"}, "notes_on_the_results": {"notes": ["Within 1.5 eV of the Fermi level the density of states, per eV and atom and averaged over about 0.1 eV, is highest (0.77) at −0.65 eV. It stays above half of that from −1.68 to +0.88 eV, which reaches beyond those 1.5 eV. Within 1.5 eV of the Fermi level it is lowest (0.28) at the upper end of that range.", "The remaining notes are on the crystal's structure and ground state.", "DFT often gives a metal weak moments that the real one lacks, so this one's may not be real."]}, "run_times": {"this_property": ["Our DFT code, r²SCAN single point with density of states (9 atoms, 396 k-points, 1,900-point k-mesh for the density of states, spin-polarised): 33 s on 16 vCPUs (AMD EPYC)."]}}